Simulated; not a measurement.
{"film": "amorphous AlN", "guest": "Na", "charge": "+1", "method": "Plane-wave PAW DFT in our DFT code, at Γ, in fixed periodic cells with one added atom of the guest. Many starts were proposed by a learned potential, and r²SCAN found every structure here, with a cutoff of 330 eV, coarse grids and a held total spin. Energies are single points at those structures, with a free spin and the program's search for lower electronic states, in r²SCAN, r²SCAN+rVV10 and PBEsol at 570 eV, and in HSE06 and DD-PBE0 at 510 eV. (The cutoffs are smooth, and the program's warnings quote their upper ends, 10% higher.) Another method may prefer another site, spin or path than r²SCAN's. DD-PBE0 is PBE0 with 1/ε∞ of exact exchange, here 0.23. A full shell with a wide gap was tested for a magnetic state only in r²SCAN. There is no spin–orbit coupling, and no thermal or zero-point term. A cell's highest filled and lowest empty Kohn–Sham levels are given where they lie at the guest, shifted for its images, which can put them outside the gap.", "cells": "The film is modelled by 6 periodic cells, with no surface, which were chosen from 12 for a low energy and a wide gap. First the learned potential PET-MAD-S 1.6 quenched them from the melt at a median rate of about 100 K/ps, with springs to keep hot anions from pairing. r²SCAN, in an earlier build of our DFT code, then aged each by keeping whichever of over 100 local disturbances lowered it, and r²SCAN+rVV10 relaxed it to zero stress. This record uses 3 of them.", "check_against_measurements": "This film and charge haven't been checked. In the method's main check, which it missed, singly charged ions' barriers in SiO₂ and As₂Se₃ were about a quarter too low. Six looser comparisons were from 56% too low to 31% too high, and four disputed or doubtful measurements were missed by factors of 2 to 9.", "known_errors": "Cells' barriers scatter by a median 21% of their mean. A missed chain leaves a barrier too high, and a missed site too low. Searched twice as hard from another seed, 11 barriers under 2.8 eV moved by a mean of 7% (37% at worst). Higher ones are usually too high: 11 moved by a mean of 12% (39% at worst), mostly downwards. The RPA, at r²SCAN's structures, differed from 113 full shells' barriers by a mean of 4%, and VASP's r²SCAN from 14 barriers by 1%. In cells four times as large, 9 barriers at charge +1 moved by a mean of 1.4%, and 3 other saddles weren't found again. Real films have rarer and deeper traps, and other defects, than a few small cells do.", "film_alone": {"atoms_in_a_cell": {"Al": 54, "N": 54}, "density_g_per_cm3": 3.11, "r²SCAN_permittivity_at_Γ_as_a_median_of_three_cells": {"static": 9.71, "optical": 4.26}, "gap_at_Γ_eV": {"r²SCAN": 2.81, "r²SCAN+rVV10": 2.77, "PBEsol": 2.27, "HSE06": 3.54, "DD-PBE0": 4.12}}, "definitions": "A cell's barrier is the highest top on the lowest chain of hops found that takes the guest from its lowest site to a site at least 10 Å away, and counts from the lowest site. The search, in r²SCAN, pulled the guest from the low sites in many directions, ran elastic bands between some of them, converged the saddles that mattered, and relaxed to both sides of each. The other methods were run only at the first site and r²SCAN's one or two highest tops, so they can miss their own highest. It's that atom's own barrier, with no field and no other defect. The charge is the whole cell's, and the barrier has no correction for its images. The film's strain energy is that of its atoms as they stand, with the guest taken away, over the untouched film. Its lasting change compares the last site with the first, each emptied and relaxed. Two of the film's atoms count as bonded up to 0.33 Å over their covalent radii's sum, unless both are Si, Ge, B or P and they share two or more N, O or C neighbours. A bond is listed as broken or made only if their distance also changes by over 0.5 Å, and a metal's contacts with metals, Si or Ge aren't listed.", "this_charge's_mean_energy_over_the_stablest_at_mid-gap_eV": {"r²SCAN": 0.0, "HSE06": 0.0}, "mean_barrier_eV": {"r²SCAN": 3.19, "r²SCAN+rVV10": 3.22, "PBEsol": 3.12, "HSE06": 3.13, "DD-PBE0": 3.14}, "methods_spread_percent_of_r²SCAN's": 3, "methods_agree_on_the_cells'_order": true, "rates": {"about": "log₁₀ of the rate a second of such a move, from each method's mean barrier, with an assumed prefactor of 10¹³ a second, no field, and the film and the charge unchanged. An error of 0.2 eV is 1.5 powers of ten at 400 °C.", "100 °C": {"r²SCAN": -30.1, "r²SCAN+rVV10": -30.5, "PBEsol": -29.1, "HSE06": -29.3, "DD-PBE0": -29.4, "r²SCAN's_slowest_and_fastest_cells": [-36.8, -22.0]}, "400 °C": {"r²SCAN": -10.9, "r²SCAN+rVV10": -11.1, "PBEsol": -10.4, "HSE06": -10.4, "DD-PBE0": -10.5, "r²SCAN's_slowest_and_fastest_cells": [-14.6, -6.4]}}, "by_cell": {"cell 1": {"search": "3 paths that a learned potential proposed, 252 pulls and 20 bands met 55 sites and 19 converged saddles, in 6,867 force calls, of which the last 3,631 gained little or nothing.", "barrier_eV": {"r²SCAN": 2.59, "r²SCAN+rVV10": 2.6, "PBEsol": 2.47, "HSE06": 2.53, "DD-PBE0": 2.53, "RPA on r²SCAN's orbitals, at Γ only, with a screening cutoff of 400 eV": 2.53}, "r²SCAN": {"lowest_site": {"film's_bonds_changed": "none", "neighbours_Å": "N 2.32, N 2.40, N 2.41, Al 2.46, N 2.56, N 2.56, N 2.60, N 2.62, Al 2.65, Al 2.67, Al 2.71, Al 2.73", "guest's_Bader_charge_e": 0.82, "cell's_moment_μB": 0, "film's_strain_energy_eV": 0.93, "atoms_within_3.6_Å_of_the_guest_xyz": "N -2.20 -0.47 0.55; N 1.79 -1.60 -0.14; N 1.92 1.37 0.50; Al 2.33 0.05 -0.80; N -1.43 2.04 -0.57; N 1.15 0.46 -2.24; N -0.77 1.01 2.26; N -0.87 -1.87 -1.62; Al -2.09 1.32 0.95; Al -1.05 -0.96 2.26; Al 0.21 -2.68 -0.33; Al -0.05 1.96 -1.90; Al -2.32 -0.87 -1.21; Al 0.74 2.06 1.92; Al 0.18 -1.13 -2.88; N -0.70 -2.90 1.32"}, "highest_top": {"distance_from_the_lowest_site_Å": 5.6, "film's_bonds_changed_since_then": "none", "neighbours_Å": "N 2.04, N 2.11, Al 2.27, N 2.29, Al 2.32, N 2.33, Al 2.34, Al 2.45, N 2.65", "guest's_Bader_charge_e": 0.79, "cell's_moment_μB": 0, "film's_strain_energy_eV": 1.57, "atoms_within_3.6_Å_of_the_guest_xyz": "N -0.95 1.63 -0.75; N 1.35 -1.39 0.83; Al -0.55 -1.51 1.61; N -1.93 -1.21 0.25; Al -1.97 0.05 -1.21; N 1.61 1.49 0.80; Al 2.34 -0.06 -0.07; Al 0.85 2.10 -0.94; N 1.81 0.75 -1.79; N -0.39 -0.19 2.85; Al 1.09 1.01 2.58; N -1.06 -0.46 -2.76; Al 0.93 -0.37 -3.08; Al -1.52 2.85 0.58; Al 1.47 -3.18 0.20; Al -1.84 -2.90 -0.69"}, "hops": [{"top_eV": 2.42, "neighbours_at_the_top_Å": "N 2.10, N 2.26, N 2.27, Al 2.32, Al 2.53", "next_site_eV": 0.48, "neighbours_there_Å": "N 2.07, N 2.24, N 2.26, Al 2.45, N 2.59, N 2.83", "guest_moves_Å": 4.2, "film's_largest_move_Å": 0.8, "lesser_sites_passed": 1}, {"top_eV": 2.59, "neighbours_at_the_top_Å": "N 2.04, N 2.11, Al 2.27, N 2.29, Al 2.32, N 2.33, Al 2.34, Al 2.45, N 2.65", "next_site_eV": 0.66, "neighbours_there_Å": "N 2.33, N 2.45, Al 2.58, N 2.58, N 2.66, N 2.67, Al 2.69, Al 2.74, Al 2.75", "guest_moves_Å": 4.5, "film's_largest_move_Å": 1.2, "lesser_sites_passed": 2}, {"top_eV": 1.48, "neighbours_at_the_top_Å": "N 2.19, N 2.21, N 2.23, N 2.43, Al 2.58, Al 2.59, Al 2.67", "next_site_eV": 1.21, "neighbours_there_Å": "N 2.21, N 2.27, N 2.36, N 2.39, N 2.65, Al 2.67, Al 2.79", "guest_moves_Å": 2.8, "film's_largest_move_Å": 1.3}, {"top_eV": 1.51, "neighbours_at_the_top_Å": "N 2.16, N 2.31, N 2.42, N 2.48, N 2.50, Al 2.62, Al 2.62", "next_site_eV": 1.17, "neighbours_there_Å": "N 2.13, N 2.32, N 2.38, N 2.45, Al 2.53, Al 2.56, N 2.61", "guest_moves_Å": 0.4, "film's_largest_move_Å": 1.0}], "film's_bonds_changed_at_the_end": {"broken": {"Al–N": 1}, "made": {"Al–N": 1}}, "lasting_change_in_the_film_eV": 0.0}}, "cell 2": {"search": "4 paths that a learned potential proposed, 266 pulls and 17 bands met 77 sites and 39 converged saddles, in 8,551 force calls, of which the last 4,998 gained little or nothing.", "barrier_eV": {"r²SCAN": 3.3, "r²SCAN+rVV10": 3.35, "PBEsol": 3.29, "HSE06": 3.21, "DD-PBE0": 3.23}, "r²SCAN": {"lowest_site": {"film's_bonds_changed": {"broken": {"Al–N": 7}, "made": {"Al–N": 7}}, "neighbours_Å": "N 2.45, N 2.54, Al 2.74, N 2.77, N 2.81, N 2.88, Al 2.89, N 2.97", "guest's_Bader_charge_e": 0.85, "cell's_moment_μB": 0, "film's_strain_energy_eV": 0.56, "atoms_within_3.6_Å_of_the_guest_xyz": "N 0.82 -2.12 0.92; N -0.61 0.89 -2.30; Al -0.77 -2.59 -0.42; N 1.60 -1.19 -1.92; N 2.77 0.14 0.45; N 0.00 2.00 2.07; Al 1.88 1.27 1.79; Al 0.10 -0.85 -2.82; N -2.53 1.12 1.07; N -2.24 -1.89 0.50; Al 0.36 2.43 -1.77; Al 2.70 0.18 -1.45; Al 0.75 -1.38 2.75; Al -1.34 2.75 0.92; Al -1.47 0.94 2.73; Al -3.25 -0.35 0.06; N -1.18 -2.12 -2.29; Al 2.81 -1.68 0.80; N -1.00 -0.81 3.12; N 2.15 2.05 -1.62; Al -2.38 1.62 -2.02"}, "highest_top": {"distance_from_the_lowest_site_Å": 9.9, "film's_bonds_changed_since_then": {"broken": {"Al–N": 8}, "made": {"Al–N": 7}}, "neighbours_Å": "N 2.12, N 2.26, Al 2.32, Al 2.40, N 2.42", "guest's_Bader_charge_e": 0.82, "cell's_moment_μB": 0, "film's_strain_energy_eV": 3.26, "atoms_within_3.6_Å_of_the_guest_xyz": "N -1.55 -1.36 0.47; N 1.44 1.71 0.34; Al 2.31 0.07 -0.27; Al -2.39 0.17 -0.14; N -1.57 1.65 0.82; N 2.25 -1.31 0.87; Al -1.06 -1.52 2.23; N 0.47 1.47 -2.60; Al -0.35 3.08 0.55; N -2.34 0.69 -2.00; N 0.08 -0.34 3.15; Al 1.47 2.57 -1.39; N 2.61 -0.49 -2.00; Al 1.91 -0.71 2.64; Al 1.17 -0.22 -3.11; Al -1.28 2.19 -2.27; Al -0.40 1.45 3.20; Al -2.17 -2.80 -0.48"}, "hops": [{"top_eV": 2.67, "neighbours_at_the_top_Å": "N 2.22, N 2.22, N 2.28, Al 2.33, Al 2.33, N 2.34, Al 2.46, Al 2.50", "next_site_eV": 1.47, "neighbours_there_Å": "N 2.10, N 2.30, Al 2.37, N 2.43, N 2.44, N 2.55, Al 2.79, N 2.81", "guest_moves_Å": 6.5, "film's_largest_move_Å": 1.0, "lesser_sites_passed": 2}, {"top_eV": 2.57, "neighbours_at_the_top_Å": "N 2.11, N 2.31, Al 2.39, N 2.44, N 2.45, N 2.58, Al 2.75, N 2.78", "next_site_eV": 1.68, "neighbours_there_Å": "N 2.11, N 2.30, Al 2.38, N 2.40, N 2.45, N 2.57, Al 2.77, N 2.81", "guest_moves_Å": 0.0, "film's_largest_move_Å": 1.6, "lesser_sites_passed": 1}, {"top_eV": 1.98, "neighbours_at_the_top_Å": "N 2.12, N 2.28, Al 2.41, N 2.48, N 2.48, N 2.55, Al 2.75, Al 2.77, N 2.81", "next_site_eV": 1.6, "neighbours_there_Å": "N 2.12, N 2.25, Al 2.46, N 2.52, N 2.57, N 2.63, Al 2.69, Al 2.70, N 2.81, N 2.89", "guest_moves_Å": 0.3, "film's_largest_move_Å": 0.9}, {"top_eV": 2.5, "top_is": "the highest point of a pull or a band, as no saddle converged", "neighbours_at_the_top_Å": "N 2.11, N 2.27, Al 2.34, N 2.47, N 2.53, N 2.54, Al 2.65, N 2.79", "next_site_eV": 0.64, "neighbours_there_Å": "N 2.26, N 2.31, N 2.35, N 2.45, N 2.48, Al 2.62, Al 2.78, N 2.83", "guest_moves_Å": 3.1, "film's_largest_move_Å": 1.3, "lesser_sites_passed": 1}, {"top_eV": 3.3, "neighbours_at_the_top_Å": "N 2.12, N 2.26, Al 2.32, Al 2.40, N 2.42", "next_site_eV": 3.04, "neighbours_there_Å": "N 2.13, N 2.22, N 2.22, N 2.28, Al 2.50, Al 2.60, Al 2.60", "guest_moves_Å": 3.1, "film's_largest_move_Å": 2.7, "lesser_sites_passed": 2}, {"top_eV": 3.28, "neighbours_at_the_top_Å": "N 2.10, N 2.15, N 2.26, N 2.43, Al 2.62, Al 2.63", "next_site_eV": 2.44, "neighbours_there_Å": "N 2.43, N 2.43, N 2.53, Al 2.61, Al 2.63, N 2.66, N 2.68, Al 2.76, Al 2.99, Al 2.99", "guest_moves_Å": 3.4, "film's_largest_move_Å": 1.1}], "film's_bonds_changed_at_the_end": {"broken": {"Al–N": 8}, "made": {"Al–N": 7}}, "lasting_change_in_the_film_eV": 1.46}}, "cell 3": {"search": "5 paths that a learned potential proposed, 239 pulls and 22 bands met 68 sites and 27 converged saddles, in 8,046 force calls, of which the last 4,712 gained little or nothing.", "barrier_eV": {"r²SCAN": 3.69, "r²SCAN+rVV10": 3.7, "PBEsol": 3.61, "HSE06": 3.65, "DD-PBE0": 3.65}, "r²SCAN": {"lowest_site": {"film's_bonds_changed": "none", "neighbours_Å": "N 2.26, N 2.30, N 2.47, Al 2.68, N 2.78, N 2.91, Al 2.96", "guest's_Bader_charge_e": 0.83, "cell's_moment_μB": 0, "film's_strain_energy_eV": 0.49, "atoms_within_3.6_Å_of_the_guest_xyz": "N 2.07 0.00 -0.91; N -1.78 -1.09 -0.98; N -0.92 -1.18 1.96; Al -0.49 2.63 0.24; Al -1.59 -2.21 0.56; N -0.35 1.90 1.99; N -1.95 1.97 -0.86; Al 1.51 1.23 -2.17; Al 1.24 1.02 2.49; Al -1.64 0.45 2.43; Al 0.63 -2.20 1.93; Al -0.65 -0.83 -2.81; N 2.09 -0.97 1.96; N 0.99 2.68 -0.99; Al 2.98 0.13 0.65; Al -2.99 0.45 -0.55; Al 2.28 -1.71 -1.49; N -0.04 0.89 -3.24; N 2.53 1.80 1.44; N -3.22 0.40 1.34; N -0.08 -3.43 0.77"}, "highest_top": {"distance_from_the_lowest_site_Å": 4.3, "film's_bonds_changed_since_then": {"broken": {"Al–N": 1}}, "neighbours_Å": "N 2.09, N 2.10, N 2.17, N 2.32, Al 2.33, Al 2.40, Al 2.50, Al 2.59, N 2.78", "guest's_Bader_charge_e": 0.77, "cell's_moment_μB": 0, "film's_strain_energy_eV": 2.16, "atoms_within_3.6_Å_of_the_guest_xyz": "N 1.64 -0.03 -1.30; N -1.90 0.68 0.58; N 1.21 0.81 1.60; N 0.26 -2.08 0.99; Al -0.12 -2.14 -0.89; Al 1.80 1.58 -0.08; Al -0.77 1.04 2.15; Al -2.28 -0.16 -1.22; Al -1.50 2.21 -0.52; Al 1.65 -1.02 1.98; N 0.33 2.74 -0.38; N -1.51 -1.70 -1.94; N -2.00 1.37 -2.14; Al -1.00 -2.01 2.35; Al 3.03 -1.12 -0.84; Al 1.36 0.40 -3.07; N -0.95 -0.38 3.30; Al -3.34 -0.41 1.16"}, "hops": [{"top_eV": 2.84, "neighbours_at_the_top_Å": "N 2.06, Al 2.29, N 2.31, N 2.41, N 2.47", "next_site_eV": 2.48, "neighbours_there_Å": "N 2.09, N 2.26, N 2.31, N 2.43, Al 2.50, Al 2.58, N 2.70", "guest_moves_Å": 3.8, "film's_largest_move_Å": 1.5, "lesser_sites_passed": 1}, {"top_eV": 3.69, "neighbours_at_the_top_Å": "N 2.09, N 2.10, N 2.17, N 2.32, Al 2.33, Al 2.40, Al 2.50, Al 2.59, N 2.78", "next_site_eV": 2.15, "neighbours_there_Å": "N 2.22, N 2.42, N 2.43, N 2.47, Al 2.53, N 2.55, Al 2.55, Al 2.69, Al 2.71, Al 2.82, N 2.89", "guest_moves_Å": 3.4, "film's_largest_move_Å": 1.5, "lesser_sites_passed": 4}, {"top_eV": 2.71, "neighbours_at_the_top_Å": "N 2.23, N 2.24, N 2.27, Al 2.40, N 2.45, Al 2.57, Al 2.57, N 2.73, Al 2.74, N 2.76", "next_site_eV": 2.45, "neighbours_there_Å": "N 2.15, N 2.20, N 2.25, N 2.25, N 2.33, Al 2.39, Al 2.52, Al 2.54, Al 2.60, Al 2.64", "guest_moves_Å": 3.2, "film's_largest_move_Å": 1.2, "lesser_sites_passed": 1}, {"top_eV": 3.16, "neighbours_at_the_top_Å": "N 2.00, N 2.07, N 2.22, Al 2.24, Al 2.42, Al 2.44, N 2.55", "next_site_eV": 1.88, "neighbours_there_Å": "N 2.21, N 2.24, N 2.28, Al 2.37, Al 2.38, N 2.48, N 2.49, Al 2.57, N 2.58, Al 2.60, N 2.79", "guest_moves_Å": 4.2, "film's_largest_move_Å": 0.5, "lesser_sites_passed": 2}, {"top_eV": 2.89, "neighbours_at_the_top_Å": "N 2.22, N 2.22, N 2.22, Al 2.35, Al 2.37, N 2.52, N 2.52, Al 2.55, N 2.61, Al 2.61, Al 2.88", "next_site_eV": 2.66, "neighbours_there_Å": "N 2.16, N 2.17, N 2.18, Al 2.40, Al 2.43, Al 2.46, N 2.65, Al 2.67, N 2.74, N 2.76", "guest_moves_Å": 0.3, "film's_largest_move_Å": 1.5, "lesser_sites_passed": 1}, {"top_eV": 3.11, "neighbours_at_the_top_Å": "N 2.03, N 2.24, Al 2.24, N 2.32, Al 2.40, Al 2.43, N 2.47, N 2.67", "next_site_eV": 0.34, "neighbours_there_Å": "N 2.21, N 2.31, N 2.75, Al 2.77, N 2.82, N 2.90, Al 2.94", "guest_moves_Å": 3.8, "film's_largest_move_Å": 0.5}], "film's_bonds_changed_at_the_end": {"broken": {"Al–N": 4}, "made": {"Al–N": 5}}, "lasting_change_in_the_film_eV": 0.48}}}, "doubts": ["Some of these results are doubtful; see the notes after them."], "notes_on_the_results": {"doubts": ["In cell 2 the guest leaves the film damaged, so a lower way probably exists, which may be a collective one.", "In cell 2 a clearly lower chain also goes 10 Å, but was followed only as far as a shallow site, so the barrier may be too high."]}, "run_times": ["further relaxations at one charge, in r²SCAN at the searches' cutoff, in our DFT code, 3 runs (109 atoms): 441 to 602 s each on 8 vCPUs (AMD EPYC).", "a stretch of the search for hops, in r²SCAN at the searches' cutoff, in our DFT code, 8 runs (109 atoms): 294 to 7,510 s each on 8 vCPUs (AMD EPYC).", "searches for saddles and their ends with a learned potential, and not DFT, 6 runs (109 atoms): 319 to 430 s each on one shared H100.", "saddles from proposed paths, in r²SCAN at the searches' cutoff, in our DFT code, 3 runs (109 atoms): 548 to 1,304 s each on 8 vCPUs (AMD EPYC).", "bands that could complete a lower chain, in r²SCAN at the searches' cutoff, in our DFT code, 3 runs (109 atoms): 25 to 29 s each on one H100.", "single points in r²SCAN, with the search for lower states, in our DFT code, 11 runs (108 to 109 atoms): 45 to 296 s each on 8 vCPUs (AMD EPYC).", "single points in r²SCAN, then r²SCAN+rVV10, then PBEsol, with the search for lower states, in our DFT code, 8 runs (109 atoms): 50 to 219 s each on 8 vCPUs (AMD EPYC, Intel Xeon).", "single points in HSE06, then DD-PBE0, with the search for lower states, in our DFT code, 8 runs (109 atoms): 15 to 25 s each on one H200.", "relaxations of the film with the guest taken out, in r²SCAN at the searches' cutoff, in our DFT code, 3 runs (108 atoms): 156 to 213 s each on 4 vCPUs (AMD EPYC).", "single point with r²SCAN, then the RPA, in our DFT code, 3 runs (109 atoms): 29 to 34 s each on one H200."]}